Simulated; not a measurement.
{"fragment": "Si(CH3)2", "formula": "SiC2H6", "face": "Mo(110)", "about": "Part of a network of reactions for the thermal atomic layer deposition of Mo on itself. The slab was cut from the crystal at rev-vdW-DF2's lattice (a = 3.149 Å), and is 6.7 Å thick, with its lowest 50% of atoms held. In rev-vdW-DF2's tests of this slab with Cl, CO and an adatom, a finer k-mesh than the energies' moved an energy of adsorption by up to 0.03 eV (1.5%), a wider cell (where the site was the same) by 0.02 eV (0.8%), and more held layers by 0.02 eV (0.9%), where the percentages are of those energies' mean size. ", "method": "Plane-wave PAW DFT. rev-vdW-DF2 made the structures and vibrations, from starts that learned potentials proposed, and r²SCAN+rVV10, optB88-vdW and RPBE are single points on those structures. optB88-vdW is close kin to rev-vdW-DF2, so their agreement shows little, and RPBE has no dispersion, so it binds large fragments too weakly. A star marks what is adsorbed. Each fragment is alone in its cell on a clean face, where a film that grows is crowded and rough. Energies are electronic, with no zero-point energy unless they say so. The slab is Mo64, with its lowest 32 atoms held, in a cell of 1.12 nm² by 25 Å, with a dipole correction. Its k-mesh is 2×2 shifted for structures and 3×3 for energies, which are extrapolated from a Gaussian smearing of 0.2 eV. Each energy had a search for lower electronic states. rev-vdW-DF2's also tested for a magnet, and the other methods have spin only where it found one. Free molecules and solids were relaxed in rev-vdW-DF2 too, in cells and meshes of their own, and each method has one cutoff for them and the slab. Atoms count as bonded within 1.22 times the sum of their covalent radii plus 0.1 Å, and hollows of different stacking aren't told apart. Wavenumbers are with the slab held still, so by the reduced mass the stretch of a bond to one of its atoms is too low, by up to about half where that atom is much the lighter.", "search": "The learned potential PET-MAD relaxed 112 starts, which were made by docking it at random sites. It then tried 64 changes to the lowest. Another learned potential relaxed 144 more starts. DFT relaxed 5 of the proposed structures.", "known_errors": ["Against 9 binding energies of H, O and small molecules on Ru, Rh and Ir, derived from measurements, the mean absolute error was 0.33 eV (29% of the mean size) in rev-vdW-DF2, 0.49 (43%) in r²SCAN+rVV10, 0.33 (29%) in optB88-vdW and 0.29 (25%) in RPBE. In rev-vdW-DF2, all of them were too strong. RPBE's error is mostly that of NH₃ and two alkanes, which it binds too weakly or not at all. In rev-vdW-DF2, 7 differences between them of over 0.2 eV (0.61 on average) were 25% off, and 100% had the right sign. So rev-vdW-DF2 missed our pass mark (0.2 eV and 25%, with differences under 50% off and 85% right in sign). Trends between faces are barely tested. No measured case had a halogen, a precursor or a large ligand, or was on Mo or a compound.", "A random 75 early fragments were searched again, about three times as hard and from another seed. In rev-vdW-DF2 that found a state over 0.1 eV lower (3% of a mean formation energy) in 6 of them, by at most 0.8 eV. The larger ones among them had had about 50 to 65 starts on PET-MAD, where later ones have 112."], "formation_energy_eV": {"reaction": "2 CH4(g) + SiH4(g) → Si(CH3)2* + 3 H2(g)", "rev-vdW-DF2": -0.67, "r²SCAN+rVV10": -0.77, "optB88-vdW": -0.58, "RPBE": 0.24, "range": "1.01 eV, 179% of their mean size (0.19 eV without RPBE)", "signs": "differ, but only by RPBE's"}, "in_rev-vdW-DF2": {"bonded": "Si to 4 Mo; C to 1 Mo", "bonds_to_the_slab_Å": {"Si5–Mo(s)": [2.51, 2.62, 2.75, 3.19], "C6–Mo(s)": [2.63]}, "own_bonds_Å": {"C1–H2": 1.1, "C1–H3": 1.1, "C1–H4": 1.1, "C1–Si5": 1.9, "Si5–C6": 1.94, "C6–H7": 1.13, "C6–H8": 1.1, "C6–H9": 1.1}, "bader_charge_e": -0.28, "bader_charges_e": {"C1": -0.68, "H2": 0.02, "H3": 0.02, "H4": 0.02, "Si5": 1.04, "C6": -0.72, "H7": -0.03, "H8": 0.03, "H9": 0.03}, "work_function_eV": {"clean": 4.84, "with_it": 4.38}, "d_band_centre_of_the_bonded_atoms_when_clean_eV": -0.21, "largest_move_of_a_slab_atom_Å": 0.09, "wavenumbers_cm-1": "41 84 105 117 152 169 221 287 315 571 652 693 699 721 820 1207 1256 1307 1385 1395 1401 2620 2927 2936 3000 3007 3039", "poses_and_their_eV_above_it_on_the_structures_mesh": [["Si to 4 Mo; C to 1 Mo", 0.0], ["C to 1 Mo; Si to 4 Mo", 0.0]], "structure_Å": "C1 0.00 0.00 3.63; H2 -0.86 -0.65 3.46; H3 0.70 -0.50 4.32; H4 -0.35 0.93 4.11; Si5 0.87 0.41 2.00; C6 2.39 1.42 2.67; H7 3.07 2.04 2.01; H8 3.07 0.70 3.16; H9 1.99 2.13 3.40; Mo(s) 2.97 -0.96 0.04; Mo(s) 2.10 1.69 0.07; Mo(s) 0.27 -0.98 0.00; Mo(s) -0.64 1.64 0.05"}, "run_times": ["a search for a fragment's poses with the learned potential PET-MAD (73 atoms): 299 s on 16 vCPUs (AMD EPYC).", "relaxations with a learned potential, and not DFT (73 atoms): 19 s on one shared H100.", "rev-vdW-DF2 relaxation of a slab, 6 runs (64 to 73 atoms): 29 to 253 s each on 16 vCPUs (AMD EPYC, Intel Xeon).", "rev-vdW-DF2 single point on a slab, with a search for lower electronic states, 3 runs (64 to 73 atoms): 20 to 335 s each on 16 vCPUs (AMD EPYC, Intel Xeon).", "r²SCAN+rVV10 single point on a slab, with a search for lower electronic states, 2 runs (64 to 73 atoms): 153 to 166 s each on 16 vCPUs (AMD EPYC).", "optB88-vdW single point on a slab, with a search for lower electronic states, 2 runs (64 to 73 atoms): 41 to 122 s each on 16 vCPUs (AMD EPYC).", "RPBE single point on a slab, with a search for lower electronic states, 2 runs (64 to 73 atoms): 45 to 71 s each on 16 vCPUs (AMD EPYC, Intel Xeon).", "rev-vdW-DF2 force constants of an adsorbate by finite differences in the DFT code, 2 runs (73 atoms): 419 to 874 s each on 16 vCPUs (AMD EPYC, Intel Xeon)."]}